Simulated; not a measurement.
{"formula": "YbFe2", "space_group": "P6_3/mmc", "property": "orbital make-up of the electronic states", "method": {"name": "r²SCAN, with Löwdin's projections of the states", "program": "our DFT code", "known_error": "In our tests on 61 crystals, our DFT code and VASP agreed within 0.05 eV on a centre and 1 point on a share nine times in ten, but another choice of orbitals often changes a share by 10 to 60% of itself, and typically moves a centre by 0.1 eV, or by 0.3 for an early metal's d and 0.7 for a metal's p."}, "notes": ["Our DFT code projects the states on free atoms' orbitals, made orthogonal by Löwdin's method, and our own script averages over energy, so counts and shares are approximate.", "A shell's centre is the mean energy of the middle 80% of its filled states, over all its element's atoms, and its marks are the means around their 10% and 90% points. Its count includes its share of the bonds, so a formally empty shell has one too.", "Energies are from the Fermi level, and states are counted down to −12 eV, or −17 for Yb 5d. A shell may have gaps between its marks, so its centre is a mean and needn't be a level. Weight in a distant band can pull a mark far out, and the centre too.", "Densities of states are of both spins, and are converged to about 5%, except beside narrow peaks and in dips. Those at the Fermi level are averaged over about 0.1 eV, so beside a steep edge they take in its tail.", "The rest of the states lies in shells that aren't named, such as most elements' outer s, or in no orbital, as between the atoms. Most metals' empty p shells aren't projected on, so their neighbours' counts and shares take in part of that weight.", "The d shell of Yb is wide enough to take in part of the neighbours' states, so its weight in the filled states and at the Fermi level can be too high.", "These states are calculated without spin–orbit coupling, which would split Yb 4f.", "The remaining notes are on the crystal's structure and ground state.", "r²SCAN binds trivalent Yb too weakly, by about 0.6 eV for each Yb atom beyond its usual error, and divalent YbCl₂ by 0.4, in our tests against measurement. It also puts Yb's filled 4f levels too high, which narrows the gap of a compound of divalent Yb or closes it. r²SCAN puts the magnetic metals Cr, Fe and Co too low in energy beside many of their compounds, so one that has been made can seem unstable, most of all where that element is among its competing phases.", "r²SCAN can give a metal moments that are too large, or that the real one lacks, and can choose the wrong order."], "caution": "The crystal's structure or ground state is in some doubt; see the notes after the results.", "values": {"filled_shells": {"Yb 5d": {"electrons_per_atom": 2.2, "centre_eV": -2.35, "lower_mark_eV": -4.7, "upper_mark_eV": -0.4}, "Yb 4f": {"electrons_per_atom": 13.6, "centre_eV": -0.46, "lower_mark_eV": -0.7, "upper_mark_eV": -0.3}, "Fe 3d": {"electrons_per_atom": 6.7, "centre_eV": -2.56, "lower_mark_eV": -4.1, "upper_mark_eV": -0.8}}, "states_at_the_fermi_level_per_eV_per_atom": 1.09, "mean_states_per_eV_per_atom_in_ranges_from_the_fermi_level": {"−1.5 to 0 eV": 4.03, "−0.3 to 0 eV": 2.62, "0 to 0.3 eV": 1.18, "0 to 1.5 eV": 1.0}, "shares_at_the_fermi_level_percent": {"Fe 3d": 38, "Yb 4f": 31, "Yb 5d": 20, "the rest": 12}, "states_at_the_fermi_level_per_eV_per_atom_of_its_element": {"Yb 5d": 0.64, "Yb 4f": 1.0, "Fe 3d": 0.62}}, "structure": {"cell": {"a": 5.239, "c": 8.504}, "sites": [["Yb", "4f", "1/3", "2/3", 0.0613], ["Fe", "2a", 0, 0, 0], ["Fe", "6h", 0.8462, 0.6924, 0.25]], "relaxed_in": "r²SCAN", "starting_structure": "a calculated one from the Materials Project"}, "ground_state": {"method": "r²SCAN", "program": "our DFT code", "energy_above_hull_meV_per_atom": 126, "magnetic_order": "antiferromagnetic"}, "notes_on_the_results": {"notes": ["Within 1.5 eV of the Fermi level the density of states, per eV and atom and averaged over about 0.1 eV, is highest (13.04) at −0.50 eV. It stays above half of that from −0.62 to −0.28 eV. Within 1.5 eV of the Fermi level it is lowest (0.79) at +1.25 eV.", "The remaining notes are on the crystal's structure and ground state.", "In its magnetic order, a distortion shifts atoms by up to 0.02 Å, which is averaged out in the structure that is given.", "Spin–orbit coupling takes the ground state's density of states at the Fermi level from 1.09 to 1.71 per eV per atom. So large a change may come from a sharp peak, and is then unreliable."]}, "run_times": {"this_property": ["Our DFT code, r²SCAN single point with density of states (24 atoms, 112 k-points, 832-point k-mesh for the density of states, spin-polarised): 12 min on 16 vCPUs (AMD EPYC)."]}}